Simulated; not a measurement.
{"film": "amorphous GeSe₂", "gas": "HBr", "bond": "Se–Se", "reaction": "Se–Se + HBr → Se–Br + H–Se", "method": "Plane-wave PAW DFT in VASP 6.6.1, at Γ, in fixed periodic cells with one molecule and no spin. The learned potential PET-MAD, with D3(BJ), proposed paths from each bond's roomiest sides, chose the bonds that DFT repeats, and chose the optimiser's steps. r²SCAN+rVV10 converged every minimum and saddle on its own forces at 400 eV, and relaxed down both sides of each saddle. Vibrations, and the energies that an outcome or a doubt quotes, are also at those settings. The other energies are single points at those structures, at 600 eV and with harder PAW datasets for most non-metals, in r²SCAN+rVV10, r²SCAN, rev-vdW-DF2 and PBE0-D3(BJ), of which the last three may prefer other structures. The top and the products were also tried as a triplet and with opposed spins, in r²SCAN+rVV10.", "cells": "The film is modelled by 6 periodic cells, with no surface, which were chosen from 10 for a low energy and a wide gap. First a learned NEP potential quenched them from the melt at a median of about 0.5 K/ps under 0.3 GPa, and the learned PET-MAD-S 1.6 annealed those. r²SCAN, in an earlier build of our DFT code, then aged each by keeping whichever of over 100 local disturbances lowered it, and r²SCAN+rVV10 relaxed it to zero stress. This record uses 5 of them, with their atoms relaxed again in VASP.", "atoms_in_a_cell": {"Ge": 34, "Se": 68}, "check_against_measurements": "These reactions missed our check against the literature, which is thin, and covers only H₂O and H₂ at Si–O, Ge–O, Si–Si and Si–N. With zero-point energies, r²SCAN+rVV10's lowest energies of reaction were 0.5 to 1.6 eV under four measured enthalpies, in silica, a sodium silicate and amorphous silicon, with one sign right. That mean error of 1.1 eV, or 530% of their size, misses both our first mark of 35% and the looser 0.3 eV that replaced it. Looking afterwards, we found each measured value between our lowest and typical ones, so these quickly made cells' most strained bonds are probably weaker than those that such measurements see. Only two of three measured orders were right, as H₂ came out harder to free from silicon than from its nitride. Two barriers met their mark of 25% on average, which says little: H₂'s release from silicon was 36% too high, and SiO₂'s typical barrier for H₂O matched a value that a model only extrapolates from the growth of cracks.", "known_errors": "In 14 such reactions of small molecules, all four functionals put the top too low against CCSD(T), by 0.16 to 0.23 eV on average (12 to 18%). So their agreement doesn't bound the error, and a rate may be 10³ to 10⁴ times too high at 25 °C, though tunnelling would raise the true one. Their energies of reaction were 0.03 to 0.05 eV off (4 to 8%). At 26 bonds in films, none of them a sulphide or selenide, our second DFT code agreed in r²SCAN+rVV10 to about 0.01 eV (1 to 2%). So did a 2×2×2 mesh, but for In₂O₃ and silicon's Si–Si, where it was 0.05 to 0.08 eV higher (3 to 13%). The search can miss the molecule's lowest pose near a bond, which leaves a barrier too low. The rest is by the learned potential. In a cell twice as wide, tops moved by 0.05 eV on average (3%) and products by 0.08 eV (13%), mostly down. The choice of random bonds leaves a typical value unsure by about 0.2 eV (11% of a top, and 27% of an energy of reaction), and a lowest value depends on these cells' few most strained bonds. In eight cases of silicon's compounds with no metal, a search with twice the effort moved no lowest or median top or energy of reaction by over 0.07 eV (7% of their mean size).", "definitions": "The molecule H–Y splits across one of the film's bonds M–X, to give M–Y and X–H. Here M is Se, X is Se, and Y is the molecule's Br. Energies over the free gas include the strain of making room in a cell of fixed volume, which a surface would spare, and which can outweigh the bonds' own energies in a dense film or for a large molecule. The molecule reacts alone, inside the film. A second molecule, a surface, a charge or a radical can lower the barrier greatly. Other reactions, as where H goes to an atom that isn't bonded to M, weren't searched, and may be easier or end lower. These products too may lie lower once they have moved further apart. The top is the path's highest saddle, and the barrier counts from the lowest minimum found before it, which is usually the intact molecule near the bond or bound to M. Its way through the film to that minimum isn't included, and may be the slower step. The potential also proposed other forms of the molecule and of the products near the path's two ends, and the ways between those and the path weren't followed. The energy of reaction is that of the products' lowest form found. Where the film relaxed lower once the gas was taken away, energies count from that. Rates are for one bond, by harmonic transition-state theory, with no tunnelling or back reaction. Only the molecule, M, X and X's own H vibrate, none more softly than 60 cm⁻¹. A prefactor goes with the barrier as given, and so holds the zero-point term. The rate at 1 bar is the rate once there times the chance that a molecule is there, in equilibrium with an ideal gas, and free energies have each gas at 1 bar. The film needn't last at these temperatures.", "search": "The cells have 32 such bonds, counting each from both ends. The potential searched 30 at random, and 2 more whose tops or products were their cell's lowest in a quicker look at the rest. At the random ones it found products that didn't last at 17, a saddle at 10 and no path at 3. Those counts aren't DFT's.", "summary_eV": {"the lowest top over the free gas": {"r²SCAN+rVV10": 0.67, "r²SCAN": 0.97, "rev-vdW-DF2": 0.55, "PBE0-D3(BJ)": 0.71}, "the barrier at the bond with the lowest top": {"r²SCAN+rVV10": 1.13, "r²SCAN": 1.13, "rev-vdW-DF2": 1.05, "PBE0-D3(BJ)": 1.25}, "the lowest energy of reaction": {"r²SCAN+rVV10": -0.13, "r²SCAN": 0.17, "rev-vdW-DF2": -0.18, "PBE0-D3(BJ)": -0.19}, "a typical top over the free gas": {"r²SCAN+rVV10": 1.11, "r²SCAN": 1.42, "rev-vdW-DF2": 0.83, "PBE0-D3(BJ)": 1.21, "note": "It's over 3 bonds. The potential found a path of this reaction's own at only 10 of 30 random bonds. M and X stay bonded at 1 of them. A doubt at one of them: With the gas taken from the path's start, the film relaxes to a form 0.14 eV over its first, so energies over the bare film may be too high by as much, and the barrier off by as much."}, "a typical barrier": {"r²SCAN+rVV10": 1.44, "r²SCAN": 1.45, "rev-vdW-DF2": 1.21, "PBE0-D3(BJ)": 1.63, "note": "It's over 3 bonds. The potential found a path of this reaction's own at only 10 of 30 random bonds. M and X stay bonded at 1 of them. A doubt at one of them: With the gas taken from the path's start, the film relaxes to a form 0.14 eV over its first, so energies over the bare film may be too high by as much, and the barrier off by as much."}, "a typical energy of reaction": {"r²SCAN+rVV10": 0.28, "r²SCAN": 0.58, "rev-vdW-DF2": 0.12, "PBE0-D3(BJ)": 0.24, "note": "It's over 3 bonds. The potential found a path of this reaction's own at only 10 of 30 random bonds. M and X stay bonded at 1 of them. A doubt at one of them: With the gas taken from the path's start, the film relaxes to a form 0.14 eV over its first, so energies over the bare film may be too high by as much, and the barrier off by as much."}}, "methods_agree_on": {"the sign of the lowest energy of reaction": false, "the sign of a typical energy of reaction": true, "the order of the bonds' tops": true, "the order of their energies of reaction": false}, "bonds": [{"cell": 1, "atoms_M_and_X": [42, 64], "chosen_for": "a low top and low products", "outcome": "The path has 2 saddles. The products' lowest form is 0.23 eV under the path's own end.", "over_the_free_gas_and_the_bare_film_eV": {"before the top": {"r²SCAN+rVV10": -0.46, "r²SCAN": -0.16, "rev-vdW-DF2": -0.5, "PBE0-D3(BJ)": -0.53}, "top": {"r²SCAN+rVV10": 0.67, "r²SCAN": 0.97, "rev-vdW-DF2": 0.55, "PBE0-D3(BJ)": 0.71}, "products": {"r²SCAN+rVV10": -0.13, "r²SCAN": 0.17, "rev-vdW-DF2": -0.18, "PBE0-D3(BJ)": -0.19}}, "barrier_eV": {"r²SCAN+rVV10": 1.13, "r²SCAN": 1.13, "rev-vdW-DF2": 1.05, "PBE0-D3(BJ)": 1.25}, "r²SCAN+rVV10": {"zero-point_energies_to_add_eV": {"before the top": 0.03, "top": -0.01, "products": 0.05}, "top's_imaginary_wavenumber_with_the_rest_of_the_film_held_per_cm": 726, "each_step's_start,_saddle_and_end_over_the_path's_start,_at_the_search's_settings,_eV": [[0.0, 0.88, 0.5], [0.5, 1.13, 0.56]], "film_relaxed_lower_by_eV": 0.18, "bare_film": {"M's_neighbours_Å": "Se 2.34, Ge 2.42", "X's_neighbours_Å": "Se 2.34, Ge 2.41", "angles_at_X_from_M_degrees": [101], "distances_Å": {"M–X": 2.34}, "Bader_charges": {"M": -0.24, "X": -0.21}, "gap_at_Γ_eV": {"r²SCAN+rVV10": 1.25, "PBE0-D3(BJ)": 2.58}}, "before the top": {"distances_Å": {"M–X": 2.35, "M–Y": 3.65, "Y–H": 1.48, "X–H": 5.19}, "Bader_charges": {"M": -0.21, "X": -0.22, "Y": -0.28, "H": 0.18}, "Y's_neighbours_Å": "H 1.48", "gap_at_Γ_eV": {"r²SCAN+rVV10": 1.35, "PBE0-D3(BJ)": 2.57}}, "top": {"distances_Å": {"M–X": 2.93, "M–Y": 2.46, "Y–H": 3.61, "X–H": 2.04}, "Bader_charges": {"M": 0.12, "X": -0.44, "Y": -0.3, "H": 0.04}, "other_bonds_changed": {"made": {"Se(M)–H(H)": 1}}, "gap_at_Γ_eV": {"r²SCAN+rVV10": 1.35, "PBE0-D3(BJ)": 2.59}}, "products": {"distances_Å": {"M–X": 2.84, "M–Y": 2.45, "Y–H": 5.51, "X–H": 1.48}, "Bader_charges": {"M": -0.09, "X": -0.11, "Y": -0.33, "H": -0.02}, "Y's_neighbours_Å": "Se 2.45", "gap_at_Γ_eV": {"r²SCAN+rVV10": 1.23, "PBE0-D3(BJ)": 2.59}}, "atoms_about_M_at_the_top_Å": "Se(M) 0.00 0.00 0.00; H(H) 0.30 0.74 1.34; Br(Y) -1.67 -1.78 -0.34; Ge -1.73 1.66 -0.68; Se(X) 1.82 2.06 1.00; Ge 1.24 2.45 3.24", "rates": {"25 °C": {"log10_prefactor_per_s": 13.3, "log10_rate_once_there_per_s": -5.7, "log10_rate_at_1_bar_per_s": -6.0, "its_range_over_the_methods": [-10.8, -4.4], "free_energy_of_reaction_eV": 0.35}, "400 °C": {"log10_prefactor_per_s": 13.2, "log10_rate_once_there_per_s": 4.7, "log10_rate_at_1_bar_per_s": 0.8, "its_range_over_the_methods": [-1.5, 1.7], "free_energy_of_reaction_eV": 0.89}, "900 °C": {"log10_prefactor_per_s": 13.2, "log10_rate_once_there_per_s": 8.3, "log10_rate_at_1_bar_per_s": 3.2, "its_range_over_the_methods": [1.9, 3.7], "free_energy_of_reaction_eV": 1.57}}}}, {"cell": 1, "atoms_M_and_X": [59, 51], "chosen_for": "a low top", "outcome": "The path has one saddle. The barrier counts from another minimum of the molecule's, which lies 0.09 eV under the path's start.", "over_the_free_gas_and_the_bare_film_eV": {"before the top": {"r²SCAN+rVV10": -0.31, "r²SCAN": 0.0, "rev-vdW-DF2": -0.33, "PBE0-D3(BJ)": -0.4}, "top": {"r²SCAN+rVV10": 0.75, "r²SCAN": 1.05, "rev-vdW-DF2": 0.57, "PBE0-D3(BJ)": 0.7}, "products": {"r²SCAN+rVV10": 0.6, "r²SCAN": 0.9, "rev-vdW-DF2": 0.48, "PBE0-D3(BJ)": 0.47}}, "barrier_eV": {"r²SCAN+rVV10": 1.06, "r²SCAN": 1.04, "rev-vdW-DF2": 0.9, "PBE0-D3(BJ)": 1.1}, "r²SCAN+rVV10": {"zero-point_energies_to_add_eV": {"before the top": 0.03, "top": 0.03, "products": 0.05}, "top's_imaginary_wavenumber_with_the_rest_of_the_film_held_per_cm": 58, "bare_film": {"M's_neighbours_Å": "Ge 2.39, Se 2.41", "X's_neighbours_Å": "Ge 2.38, Se 2.41", "angles_at_X_from_M_degrees": [86], "distances_Å": {"M–X": 2.41}, "Bader_charges": {"M": -0.24, "X": -0.33}, "gap_at_Γ_eV": {"r²SCAN+rVV10": 1.29, "PBE0-D3(BJ)": 2.59}}, "before the top": {"distances_Å": {"M–X": 2.42, "M–Y": 3.83, "Y–H": 1.49, "X–H": 2.18}, "Bader_charges": {"M": -0.22, "X": -0.33, "Y": -0.28, "H": 0.18}, "Y's_neighbours_Å": "H 1.49", "gap_at_Γ_eV": {"r²SCAN+rVV10": 1.38, "PBE0-D3(BJ)": 2.58}}, "top": {"distances_Å": {"M–X": 3.61, "M–Y": 2.83, "Y–H": 2.36, "X–H": 1.48}, "Bader_charges": {"M": -0.14, "X": -0.23, "Y": -0.45, "H": 0.0}, "gap_at_Γ_eV": {"r²SCAN+rVV10": 1.37, "PBE0-D3(BJ)": 2.56}}, "products": {"distances_Å": {"M–X": 3.63, "M–Y": 2.39, "Y–H": 2.51, "X–H": 1.47}, "Bader_charges": {"M": -0.09, "X": -0.2, "Y": -0.24, "H": -0.03}, "Y's_neighbours_Å": "Se 2.39", "gap_at_Γ_eV": {"r²SCAN+rVV10": 1.38, "PBE0-D3(BJ)": 2.57}}, "atoms_about_M_at_the_top_Å": "Se(M) 0.00 0.00 0.00; Ge 2.33 0.40 -0.20; Se -0.53 2.37 -0.81; Br(Y) 1.20 -2.48 -0.67; H(H) 0.28 -2.99 1.45; Se(X) 0.26 -2.31 2.76; Ge -2.07 -1.92 2.81", "rates": {"25 °C": {"log10_prefactor_per_s": 12.5, "log10_rate_once_there_per_s": -5.4, "log10_rate_at_1_bar_per_s": -8.0, "its_range_over_the_methods": [-13.0, -4.9], "free_energy_of_reaction_eV": 1.07}, "400 °C": {"log10_prefactor_per_s": 12.7, "log10_rate_once_there_per_s": 4.7, "log10_rate_at_1_bar_per_s": -0.5, "its_range_over_the_methods": [-2.7, 0.9], "free_energy_of_reaction_eV": 1.59}, "900 °C": {"log10_prefactor_per_s": 12.7, "log10_rate_once_there_per_s": 8.2, "log10_rate_at_1_bar_per_s": 2.2, "its_range_over_the_methods": [0.9, 3.0], "free_energy_of_reaction_eV": 2.25}}}}, {"cell": 4, "atoms_M_and_X": [43, 74], "chosen_for": "being typical", "no_result": "r²SCAN+rVV10 gave no result here. The search hadn't ended after 67 DFT calculations."}, {"cell": 4, "atoms_M_and_X": [44, 71], "chosen_for": "being typical", "outcome": "The path has one saddle. The barrier counts from another minimum of the molecule's, which lies 0.04 eV under the path's start. The products' lowest form is 0.10 eV under the path's own end.", "over_the_free_gas_and_the_bare_film_eV": {"before the top": {"r²SCAN+rVV10": -0.25, "r²SCAN": 0.07, "rev-vdW-DF2": -0.28, "PBE0-D3(BJ)": -0.29}, "top": {"r²SCAN+rVV10": 1.04, "r²SCAN": 1.37, "rev-vdW-DF2": 0.75, "PBE0-D3(BJ)": 1.15}, "products": {"r²SCAN+rVV10": 0.32, "r²SCAN": 0.64, "rev-vdW-DF2": 0.23, "PBE0-D3(BJ)": 0.24}}, "barrier_eV": {"r²SCAN+rVV10": 1.29, "r²SCAN": 1.3, "rev-vdW-DF2": 1.03, "PBE0-D3(BJ)": 1.44}, "r²SCAN+rVV10": {"zero-point_energies_to_add_eV": {"before the top": 0.03, "top": 0.02, "products": 0.05}, "top's_imaginary_wavenumber_with_the_rest_of_the_film_held_per_cm": 77, "bare_film": {"M's_neighbours_Å": "Ge 2.36, Se 2.36", "X's_neighbours_Å": "Se 2.36, Ge 2.39", "angles_at_X_from_M_degrees": [101], "distances_Å": {"M–X": 2.36}, "Bader_charges": {"M": -0.23, "X": -0.23}, "gap_at_Γ_eV": {"r²SCAN+rVV10": 1.17, "PBE0-D3(BJ)": 2.36}}, "before the top": {"distances_Å": {"M–X": 2.36, "M–Y": 4.14, "Y–H": 1.45, "X–H": 5.05}, "Bader_charges": {"M": -0.22, "X": -0.24, "Y": -0.18, "H": 0.17}, "Y's_neighbours_Å": "H 1.45", "gap_at_Γ_eV": {"r²SCAN+rVV10": 1.16, "PBE0-D3(BJ)": 2.35}}, "top": {"distances_Å": {"M–X": 3.42, "M–Y": 3.18, "Y–H": 2.09, "X–H": 1.53}, "Bader_charges": {"M": -0.12, "X": -0.27, "Y": -0.51, "H": 0.08}, "other_bonds_changed": {"made": {"Se(M)–Se": 1}}, "gap_at_Γ_eV": {"r²SCAN+rVV10": 0.84, "PBE0-D3(BJ)": 1.98}}, "products": {"distances_Å": {"M–X": 3.5, "M–Y": 2.36, "Y–H": 4.96, "X–H": 1.49}, "Bader_charges": {"M": -0.07, "X": -0.2, "Y": -0.23, "H": -0.02}, "Y's_neighbours_Å": "Se 2.36", "gap_at_Γ_eV": {"r²SCAN+rVV10": 1.17, "PBE0-D3(BJ)": 2.34}}, "atoms_about_M_at_the_top_Å": "Se(M) 0.00 0.00 0.00; Ge 0.44 -1.99 -1.25; Se 1.48 1.80 -0.82; H(H) -1.86 -1.54 1.71; Br(Y) 0.03 -2.05 2.43; Se(X) -3.09 -1.16 0.88; Ge -3.00 -3.30 -0.05", "rates": {"25 °C": {"log10_prefactor_per_s": 12.2, "log10_rate_once_there_per_s": -9.6, "log10_rate_at_1_bar_per_s": -13.0, "its_range_over_the_methods": [-18.6, -8.2], "free_energy_of_reaction_eV": 0.8}, "400 °C": {"log10_prefactor_per_s": 12.0, "log10_rate_once_there_per_s": 2.3, "log10_rate_at_1_bar_per_s": -3.0, "its_range_over_the_methods": [-5.5, -0.8], "free_energy_of_reaction_eV": 1.35}, "900 °C": {"log10_prefactor_per_s": 11.9, "log10_rate_once_there_per_s": 6.4, "log10_rate_at_1_bar_per_s": 0.6, "its_range_over_the_methods": [-0.8, 1.8], "free_energy_of_reaction_eV": 2.04}}}}, {"cell": 5, "atoms_M_and_X": [64, 97], "chosen_for": "being typical", "outcome": "The path has 2 saddles. The products' lowest form is 0.11 eV under the path's own end. M and X stay bonded in the products.", "over_the_free_gas_and_the_bare_film_eV": {"before the top": {"r²SCAN+rVV10": -0.47, "r²SCAN": -0.17, "rev-vdW-DF2": -0.49, "PBE0-D3(BJ)": -0.58}, "top": {"r²SCAN+rVV10": 1.28, "r²SCAN": 1.59, "rev-vdW-DF2": 1.05, "PBE0-D3(BJ)": 1.42}, "products": {"r²SCAN+rVV10": 0.34, "r²SCAN": 0.63, "rev-vdW-DF2": 0.14, "PBE0-D3(BJ)": 0.32}}, "barrier_eV": {"r²SCAN+rVV10": 1.76, "r²SCAN": 1.77, "rev-vdW-DF2": 1.54, "PBE0-D3(BJ)": 2.0}, "r²SCAN+rVV10": {"zero-point_energies_to_add_eV": {"before the top": 0.03, "top": 0.02, "products": 0.05}, "top's_imaginary_wavenumber_with_the_rest_of_the_film_held_per_cm": 646, "each_step's_start,_saddle_and_end_over_the_path's_start,_at_the_search's_settings,_eV": [[0.0, 1.76, 1.51], [1.51, 1.74, 0.92]], "bare_film": {"M's_neighbours_Å": "Se 2.34, Ge 2.39", "X's_neighbours_Å": "Se 2.34, Ge 2.43", "angles_at_X_from_M_degrees": [102], "distances_Å": {"M–X": 2.34}, "Bader_charges": {"M": -0.24, "X": -0.22}, "gap_at_Γ_eV": {"r²SCAN+rVV10": 1.01, "PBE0-D3(BJ)": 2.03}}, "before the top": {"distances_Å": {"M–X": 2.34, "M–Y": 4.98, "Y–H": 1.48, "X–H": 4.98}, "Bader_charges": {"M": -0.24, "X": -0.2, "Y": -0.29, "H": 0.19}, "Y's_neighbours_Å": "H 1.48", "gap_at_Γ_eV": {"r²SCAN+rVV10": 1.12, "PBE0-D3(BJ)": 2.18}}, "top": {"distances_Å": {"M–X": 2.36, "M–Y": 3.74, "Y–H": 2.31, "X–H": 1.51}, "Bader_charges": {"M": -0.2, "X": 0.2, "Y": -0.53, "H": 0.06}, "gap_at_Γ_eV": {"r²SCAN+rVV10": 1.01, "PBE0-D3(BJ)": 2.02}}, "products": {"distances_Å": {"M–X": 2.67, "M–Y": 2.49, "Y–H": 5.45, "X–H": 1.48}, "Bader_charges": {"M": -0.07, "X": -0.08, "Y": -0.35, "H": -0.01}, "Y's_neighbours_Å": "Se 2.49", "gap_at_Γ_eV": {"r²SCAN+rVV10": 0.91, "PBE0-D3(BJ)": 1.93}}, "atoms_about_M_at_the_top_Å": "Se(M) 0.00 0.00 0.00; Se(X) 1.30 -1.68 1.04; Ge -1.78 -1.54 -0.43; H(H) 2.49 -0.74 1.03; Br(Y) 2.17 0.39 3.02; Ge 0.99 -3.60 -0.92; Se 4.38 -2.67 1.77", "rates": {"25 °C": {"log10_prefactor_per_s": 13.0, "log10_rate_once_there_per_s": -16.7, "log10_rate_at_1_bar_per_s": -16.9, "its_range_over_the_methods": [-21.5, -13.1], "free_energy_of_reaction_eV": 0.83}, "400 °C": {"log10_prefactor_per_s": 13.1, "log10_rate_once_there_per_s": -0.1, "log10_rate_at_1_bar_per_s": -3.8, "its_range_over_the_methods": [-6.1, -2.1], "free_energy_of_reaction_eV": 1.36}, "900 °C": {"log10_prefactor_per_s": 13.1, "log10_rate_once_there_per_s": 5.5, "log10_rate_at_1_bar_per_s": 0.6, "its_range_over_the_methods": [-0.8, 1.6], "free_energy_of_reaction_eV": 2.04}}}}, {"cell": 5, "atoms_M_and_X": [86, 57], "chosen_for": "being typical", "outcome": "The path has one saddle. The barrier counts from another minimum of the molecule's, which lies 0.03 eV under the path's start.", "over_the_free_gas_and_the_bare_film_eV": {"before the top": {"r²SCAN+rVV10": -0.27, "r²SCAN": 0.01, "rev-vdW-DF2": -0.36, "PBE0-D3(BJ)": -0.37}, "top": {"r²SCAN+rVV10": 1.01, "r²SCAN": 1.3, "rev-vdW-DF2": 0.7, "PBE0-D3(BJ)": 1.06}, "products": {"r²SCAN+rVV10": 0.18, "r²SCAN": 0.47, "rev-vdW-DF2": 0.0, "PBE0-D3(BJ)": 0.16}}, "barrier_eV": {"r²SCAN+rVV10": 1.28, "r²SCAN": 1.29, "rev-vdW-DF2": 1.06, "PBE0-D3(BJ)": 1.44}, "r²SCAN+rVV10": {"zero-point_energies_to_add_eV": {"before the top": 0.03, "top": 0.05, "products": 0.05}, "top's_imaginary_wavenumber_with_the_rest_of_the_film_held_per_cm": 8, "bare_film": {"M's_neighbours_Å": "Se 2.35, Ge 2.35", "X's_neighbours_Å": "Se 2.35, Ge 2.36", "angles_at_X_from_M_degrees": [91], "distances_Å": {"M–X": 2.35}, "Bader_charges": {"M": -0.24, "X": -0.24}, "gap_at_Γ_eV": {"r²SCAN+rVV10": 1.01, "PBE0-D3(BJ)": 2.03}}, "before the top": {"distances_Å": {"M–X": 2.35, "M–Y": 5.1, "Y–H": 1.47, "X–H": 3.44}, "Bader_charges": {"M": -0.23, "X": -0.2, "Y": -0.26, "H": 0.18}, "Y's_neighbours_Å": "H 1.47", "gap_at_Γ_eV": {"r²SCAN+rVV10": 1.01, "PBE0-D3(BJ)": 2.03}}, "top": {"distances_Å": {"M–X": 2.37, "M–Y": 3.86, "Y–H": 4.99, "X–H": 1.49}, "Bader_charges": {"M": -0.17, "X": 0.1, "Y": -0.6, "H": 0.02}, "gap_at_Γ_eV": {"r²SCAN+rVV10": 0.86, "PBE0-D3(BJ)": 1.95}}, "products": {"distances_Å": {"M–X": 2.86, "M–Y": 2.44, "Y–H": 5.44, "X–H": 1.48}, "Bader_charges": {"M": -0.09, "X": -0.13, "Y": -0.31, "H": -0.02}, "Y's_neighbours_Å": "Se 2.44", "gap_at_Γ_eV": {"r²SCAN+rVV10": 1.04, "PBE0-D3(BJ)": 2.07}}, "atoms_about_M_at_the_top_Å": "Se(M) 0.00 0.00 0.00; Se(X) -1.84 1.46 -0.29; Ge 1.40 0.91 -1.72; H(H) -1.99 1.75 1.17; Se -1.73 -0.70 2.51; Ge -0.64 3.64 -0.69; Br(Y) 2.99 2.08 1.28; Se 3.65 0.57 -1.14; Se -4.27 2.47 2.53", "rates": {"25 °C": {"log10_prefactor_per_s": 12.0, "log10_rate_once_there_per_s": -9.6, "log10_rate_at_1_bar_per_s": -12.5, "its_range_over_the_methods": [-17.5, -7.4], "free_energy_of_reaction_eV": 0.65}, "400 °C": {"log10_prefactor_per_s": 12.2, "log10_rate_once_there_per_s": 2.6, "log10_rate_at_1_bar_per_s": -2.6, "its_range_over_the_methods": [-4.8, -0.3], "free_energy_of_reaction_eV": 1.18}, "900 °C": {"log10_prefactor_per_s": 12.2, "log10_rate_once_there_per_s": 6.7, "log10_rate_at_1_bar_per_s": 1.0, "its_range_over_the_methods": [-0.3, 2.3], "free_energy_of_reaction_eV": 1.86}}}, "doubts": ["Some of these results are doubtful; see the notes after them."], "notes_on_the_results": {"doubts": ["With the gas taken from the path's start, the film relaxes to a form 0.14 eV over its first, so energies over the bare film may be too high by as much, and the barrier off by as much."]}}], "run_times": ["r²SCAN+rVV10 relaxation of the film alone, in VASP, 5 runs (102 atoms): 829 to 2,407 s each on 16 vCPUs (AMD EPYC, Intel Xeon).", "a search for the reaction's paths with the learned potential PET-MAD and D3(BJ), 5 runs (104 atoms): 1,074 to 4,526 s each on 8 vCPUs (AMD EPYC, Intel Xeon).", "r²SCAN+rVV10 search for the saddle and its two sides, in VASP, with the learned potential PET-MAD choosing the steps, 6 runs (104 atoms): 5,702 to 29,064 s each on 16 vCPUs (AMD EPYC, Intel Xeon).", "r²SCAN+rVV10 relaxation of the products, in VASP, with the learned potential PET-MAD choosing the steps, 6 runs (104 atoms): 558 to 1,604 s each on 16 vCPUs (AMD EPYC, Intel Xeon).", "single points in r²SCAN+rVV10, then rev-vdW-DF2, then r²SCAN, then PBE0-D3(BJ), in VASP, 20 runs (2 to 104 atoms): 338 to 9,391 s each on 16 vCPUs (AMD EPYC, Intel Xeon).", "r²SCAN+rVV10 vibrations of the reacting atoms, by finite differences, in VASP, 20 runs (102 to 104 atoms): 2,116 to 8,281 s each on 16 vCPUs (AMD EPYC, Intel Xeon).", "r²SCAN+rVV10 single points with no spin, opposed spins and as a triplet, in VASP, 10 runs (104 atoms): 1,301 to 3,076 s each on 16 vCPUs (AMD EPYC, Intel Xeon).", "r²SCAN+rVV10 relaxation of the film once the gas is taken out, in VASP, with the learned potential PET-MAD choosing the steps, 5 runs (102 atoms): 534 to 2,156 s each on 16 vCPUs (AMD EPYC, Intel Xeon).", "r²SCAN+rVV10 relaxation and vibrations of the free gas, in VASP (2 atoms): 370 s on 16 vCPUs (AMD EPYC)."]}